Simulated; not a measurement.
{"formula": "Mn4(C2O4)(PO4)2·2H2O", "space_group": "P2_1/c", "property": "magnetic ground state among collinear orders", "method": {"name": "r²SCAN+U+rVV10 (U = 1.7 eV on Mn)", "program": "dft", "known_error": "On oxides and halides with a U in our tests, it told rightly whether a magnet has a net moment or is an antiferromagnet in 158 of 184, missed measured ordered moments by 0.3 μB on average, and gave an order to 10 of 11 that really have none. Its competing phases and elements may have used any of our builds. Put on one zero, their energies agreed within 0.13 meV per atom in nine of ten, but about one magnetic run in fifty ended in another state."}, "notes": ["The moments are spins alone, and a site's is that within a sphere whose radius is about 0.4 of its atom's shortest bond.", "A label such as Mn1 counts that element's sites, in the structure's order.", "In our tests on oxides of divalent Mn or Ni, the gap in r²SCAN with a U was mostly too narrow, by up to 1.8 eV."], "caution": "Some of these results are doubtful; see the notes after them.", "structure": {"cell": {"a": 10.164, "b": 6.499, "c": 10.058, "beta": 116.35}, "sites": [["Mn", "4e", 0.1154, 0.1473, 0.4726], ["Mn", "4e", 0.2357, 0.522, 0.7319], ["H", "4e", 0.2589, 0.0288, 0.7706], ["H", "4e", 0.3754, 0.1187, 0.7233], ["C", "4e", 0.4585, 0.0459, 0.5417], ["P", "4e", 0.1038, 0.6515, 0.3946], ["O", "4e", 0.0436, 0.0967, 0.2383], ["O", "4e", 0.0794, 0.673, 0.9857], ["O", "4e", 0.1595, 0.0341, 0.0026], ["O", "4e", 0.216, 0.7034, 0.3371], ["O", "4e", 0.2774, 0.1435, 0.7164], ["O", "4e", 0.3276, 0.0946, 0.4626], ["O", "4e", 0.473, 0.5645, 0.8199]], "relaxed_in": "r²SCAN+U+rVV10 (U = 1.7 eV on Mn)", "starting_structure": "a measured one from the Crystallography Open Database"}, "values": {"magnetic_order": "antiferromagnetic", "kind_of_order_is_decided_in_this_method": true, "net_moment_μB_per_formula_unit": 0.0, "site_moments_μB": {"Mn1": [4.22, -4.22], "Mn2": [4.22, -4.22]}, "list_of_orders": [{"order": "spins opposed in none of the Mn1–Mn1 pairs at 3.26 Å, all of the Mn1–Mn2 pairs at 3.35 Å and all at 3.38 Å", "energy_meV_per_magnetic_atom": -5.7}, {"order": "the ground state's order (spins opposed in all of the Mn1–Mn1 pairs at 3.26 Å, all of the Mn1–Mn2 pairs at 3.35 Å and all at 3.38 Å)", "energy_meV_per_magnetic_atom": -5.6}, {"order": "spins opposed in all of the Mn1–Mn1 pairs at 3.26 Å, half of the Mn1–Mn2 pairs at 3.35 Å and all at 3.38 Å", "energy_meV_per_magnetic_atom": -5.6}, {"order": "parallel spins", "energy_meV_per_magnetic_atom": 0}]}, "ground_state": {"method": "r²SCAN+U+rVV10", "program": "dft", "energy_above_hull_meV_per_atom": 39}, "notes_on_the_results": {"notes": ["By their coarse meshes of k-points, the list's energies can be several meV off.", "Spins are opposed in all of the Mn1–Mn1 pairs at 3.26 Å and in all of the Mn1–Mn2 pairs at 3.35 Å. The spins form alternating (1 0 −2) layers, 2.0 to 3.0 Å apart.", "This is the lowest state found from 54 collinear starts. The list's distances and energies, per Mn, are from rougher runs with fewer k-points, on the structure relaxed from parallel spins. With the full k-points, and relaxed only where that promised a gain, this state lies 5.6 meV per Mn below parallel spins. Relaxing this order promised next to no gain, so its structure is the one to which the parallel start relaxed. The order that is lowest in the list has no final run to set against this one, so the pattern of the opposed spins is in doubt. The list leaves out further states, from −5.5 up."]}}